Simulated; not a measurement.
{"title": "The binding of W–N pairs in Ru", "host": {"structure": "hexagonal close-packed", "space_group": "P6_3/mmc (194)", "sites_in_the_supercell": 96, "its_shortest_side_Å": 10.8}, "method": "Plane-wave PAW DFT in VASP 6.6.1, at 0 K and with no zero-point energy, in one periodic supercell of the ideal crystal. The learned potential PET-MAD proposed starts, and r²SCAN relaxed them. PBEsol and RPBE are single points on those structures, scaled to each one's own volume, and might themselves prefer others. All three share r²SCAN's corrections for a denser k-mesh and for elastic images. Relaxations were at a fixed lattice, at 420 eV on a 3×3×2 shifted mesh. The pairs' began shaken, and any symmetry that they nearly ended with was then made exact. The guests' values are from final single points at 500 eV, on a 4×4×4 shifted mesh, with Gaussian smearing of 0.2 eV extrapolated to none. The denser mesh is 6×6×6 shifted, with r²SCAN's density held, so VASP warns of its stress and forces, which aren't used. The ratios of the host's axes are r²SCAN's in our DFT code, another code. The potential relaxed 35 placings of the pair, and r²SCAN 4 of those: the nearest few, and the potential's lowest. So a lower form, or a bound one further apart, can have been missed. Of the forms that the potential's lowest led to, 1 lay over 0.12 eV above r²SCAN's lowest at the relaxations' settings, and went no further. Sites are compared without the correction for images, with a replaced atom going to the bulk. Alone, W was first relaxed without spin, and then given a starting moment in the final point. No lone moment over 0.15 μB lasted, and the pairs ran without spin. A run with spin began with a few cycles of PBEsol+U, which aren't meant to converge, so that its moments started full. No value has a U.", "definitions": "A binding energy is the total energy of the two lone guests' cells, less that of the pair's cell and the perfect one, so it's positive where they attract. It's corrected for each cell's elastic energy with its periodic images, by point dipoles in an anisotropic continuum, from r²SCAN's stresses and stiffness in all three methods. Each guest is on the site that r²SCAN found lowest for it alone, of those listed as tried, and may shift in a pair. Only the lowest place of each sort is given, and another, such as a second kind of void, can lie within 0.03 eV. The host lacks only the atoms that the guests replace. No further vacancy, antisite or third guest takes part, and nothing precipitates, though any of those may lie far lower. Spins are collinear, with no spin–orbit coupling. A relaxation volume is that by which the free crystal would swell, and a moment is that in the atom's own sphere. A guest's neighbours are the host's atoms up to 0.35 Å beyond its nearest. A lone guest's offset of under 0.1 Å from its site may only be left from a shaken start.", "lab_check": "Pairs of a substitutional and an interstitial guest missed our mark against measurements. For O with Ti, V and Ta in Nb, r²SCAN binds too weakly by 0.19, 0.14 and 0.24 eV (27, 25 and 80%), so its mean error is 37% of their mean binding, where the mark was 30%. The signs and the order are right. Those measurements (Lauf and Altstetter, Acta Metall. 27, 1979) rest on a model of trapping in alloys of a few per cent. No other host, and no interstitial but O, was checked.", "known_errors": "The cell's size is probably the largest error. Going from 108 to 256 atoms moved r²SCAN's binding energy of the closest pair by 0.004 eV (2%) for Al–Al in Cu and 0.005 (10%) for Cu–Cu in Al, but by 0.08 (48%) for Ti–O in Al, whose greatest fell by 0.06 (60%). So one of under about 0.1 eV may be the cell's, even where the methods agree. Relaxing at the coarser settings can leave 0.02 eV, which is 20% of a weak binding of 0.1 eV. In five cases, denser meshes moved r²SCAN's by up to 0.024 eV (at most 14% of a case's largest), and the other two methods', with the shared correction, by up to 0.04 (at most 42%). In two, a higher cutoff with harder datasets moved them by up to 0.008 eV (5%). Those tests moved a lone guest's relaxation volume by up to 1.3 Å³ (20%). A harder search with the same potential, from another seed, found no lower pair in 6 of 6 cases. All these tests were in Al or Cu, but for one of the self-consistent mesh in Mo. Halving the smearing moves a binding energy by 0.005 eV on average (5% of a weak one), and by up to 0.025. No second code has repeated these values.", "host's_volume_per_atom_Å³": {"r²SCAN": 13.56, "PBEsol": 13.33, "RPBE": 13.97}, "lone_guests_in_r²SCAN": {"W": {"site": "in place of Ru", "neighbours_Å": "6 Ru at 2.66, 6 Ru at 2.72", "off_its_site_Å": 0.0, "Bader_charge": 0.88, "moment_μB": 0.0, "relaxation_volume_Å³": 2.4, "principal_elastic_dipoles_eV": [4.7, 4.7, 6.0]}, "N": {"site": "between the sites", "other_sites_tried_eV_above_it": {"off-centre in a vacancy of Ru": 1.57}, "neighbours_Å": "6 Ru at 2.01", "Bader_charge": -1.09, "relaxation_volume_Å³": 8.1, "principal_elastic_dipoles_eV": [17.0, 17.0, 17.0]}}, "pairs": [{"distance_Å": 2.02, "binding_energy_eV": {"r²SCAN": 0.338, "PBEsol": 0.326, "RPBE": 0.309}, "of_which_the_corrections_eV": {"for_images": 0.016, "to_the_densest_mesh": -0.036}, "r²SCAN": {"shared_neighbours": 4, "change_in_relaxation_volume_Å³": -0.2, "host's_largest_move_Å": 0.14, "W": {"neighbours_Å": "1 Ru at 2.59, 2 Ru at 2.63, 3 Ru at 2.66, 2 Ru at 2.75, 2 Ru at 2.80, 2 Ru at 2.91", "off_its_site_Å": 0.12, "Bader_charge": 1.05}, "N": {"neighbours_Å": "1 Ru at 2.00, 2 Ru at 2.02, 2 Ru at 2.03", "Bader_charge": -1.19}}}, {"distance_Å": 3.63, "binding_energy_eV": {"r²SCAN": 0.029, "PBEsol": 0.03, "RPBE": 0.024}, "of_which_the_corrections_eV": {"for_images": 0.017, "to_the_densest_mesh": -0.023}, "r²SCAN": {"shared_neighbours": 2, "change_in_relaxation_volume_Å³": -0.1, "host's_largest_move_Å": 0.14, "W": {"neighbours_Å": "1 Ru at 2.64, 2 Ru at 2.65, 3 Ru at 2.67, 2 Ru at 2.71, 2 Ru at 2.73, 2 Ru at 2.74", "off_its_site_Å": 0.02, "Bader_charge": 0.88}, "N": {"neighbours_Å": "2 Ru at 1.99, 1 Ru at 2.00, 3 Ru at 2.02", "Bader_charge": -1.09}}}, {"distance_Å": 4.56, "binding_energy_eV": {"r²SCAN": 0.011, "PBEsol": 0.007, "RPBE": 0.008}, "of_which_the_corrections_eV": {"for_images": 0.017, "to_the_densest_mesh": -0.027}, "r²SCAN": {"shared_neighbours": 1, "change_in_relaxation_volume_Å³": 0.0, "host's_largest_move_Å": 0.14, "W": {"neighbours_Å": "1 Ru at 2.59, 3 Ru at 2.64, 2 Ru at 2.67, 4 Ru at 2.72, 2 Ru at 2.73", "off_its_site_Å": 0.03, "Bader_charge": 0.88}, "N": {"neighbours_Å": "1 Ru at 1.98, 2 Ru at 1.99, 2 Ru at 2.02, 1 Ru at 2.04", "Bader_charge": -1.09}}}], "greatest_binding_energy_of_these_eV": {"r²SCAN": 0.338, "PBEsol": 0.326, "RPBE": 0.309}, "the_methods'_agreement": {"the_closest_form": "attracts in r²SCAN, PBEsol and RPBE", "each_method's_lowest_form": "attracts in r²SCAN, PBEsol and RPBE", "methods_that_prefer_another_form_than_r²SCAN's_by_over_0.02_eV": "none"}, "pairing_constant": {"about": "The number of pairs over the product of the lone guests' numbers, all three counted per host atom, in a dilute solution at equilibrium. It's summed over the listed forms that bind, each by its number of orientations, and has no vibrational or magnetic entropy, so it's good only to an order of magnitude at best. It's less sure where a lone guest rattles on its site, as F does in Cu, whose 24 orientations could as well count as one. The guests may not move fast enough to reach it.", "log10_at_100_°C": {"r²SCAN": 5.3, "PBEsol": 5.2, "RPBE": 5.0}, "log10_at_400_°C": {"r²SCAN": 3.3, "PBEsol": 3.2, "RPBE": 3.1}}, "atoms_near_r²SCAN's_lowest_pair_Å": "W 0.00 0.00 0.00; N 0.00 -1.67 -1.13; Ru 0.00 -3.35 -2.21; Ru 1.48 -0.84 -2.23; Ru -1.48 -0.84 -2.23; Ru 1.47 -2.52 -0.01; Ru -1.47 -2.52 -0.01; Ru 0.00 1.48 2.12; Ru -1.37 2.24 -0.04; Ru 1.37 2.24 -0.04; Ru 0.00 1.49 -2.20; Ru 1.37 -0.89 2.10; Ru -1.37 -0.89 2.10; Ru 2.75 -0.09 -0.02; Ru -2.75 -0.09 -0.02; Ru 2.75 -3.26 -2.21; Ru -2.75 -3.26 -2.21; Ru 0.00 -4.84 -0.02", "doubts": ["Some of these results are doubtful; see the notes after them."], "notes_on_the_results": {"doubts": ["At 3.63 and 4.56 Å, the correction to the densest mesh is over half the size of r²SCAN's binding energy, and a denser one could change it again. The methods share that correction, so their agreement doesn't test it."]}, "run_times": ["a reference's energy against its size, by r²SCAN in VASP (2 atoms): 155 s on 32 vCPUs (AMD EPYC).", "a reference's energy against its size, by PBEsol in VASP (2 atoms): 89 s on 32 vCPUs (AMD EPYC).", "a reference's energy against its size, by RPBE in VASP (2 atoms): 108 s on 32 vCPUs (AMD EPYC).", "a relaxation by r²SCAN at the quick settings, in VASP, 11 runs (96 to 97 atoms): 1,445 to 5,595 s each on 32 vCPUs (AMD EPYC, Intel Xeon).", "the strained host, for its stiffness, by r²SCAN in VASP, 6 runs (2 atoms): 556 to 1,048 s each on 32 vCPUs (AMD EPYC).", "tests of the perfect cell for a distortion and a moment, by r²SCAN in VASP (96 atoms): 9,716 s on 32 vCPUs (AMD EPYC).", "a single point by r²SCAN at the final settings, and on a denser mesh with its density held, in VASP, 8 runs (96 to 97 atoms): 3,997 to 19,824 s each on 32 vCPUs (AMD EPYC, Intel Xeon).", "a search with the learned potential PET-MAD, 6 runs: 22 to 129 s each on 8 vCPUs (AMD EPYC, Intel Xeon).", "a single point by PBEsol at the final settings, in VASP, 6 runs (96 to 97 atoms): 807 to 3,337 s each on 32 vCPUs (AMD EPYC).", "a single point by RPBE at the final settings, in VASP, 6 runs (96 to 97 atoms): 623 to 4,266 s each on 32 vCPUs (AMD EPYC, Intel Xeon)."]}